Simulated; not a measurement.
{"formula": "MgV2O6", "space_group": "Pbcn", "property": "surface energy and band edges", "of": {"face": "(0 1 0)", "termination": "2 O, with 2 O at 0.13 Å, 2 O at 0.22 Å and MgV2 at 0.47 Å beneath it as cut"}, "method": {"name": "r²SCAN on a slab, with HSE06 for the band edges that are marked so", "program": "dft", "known_error": "In our tests on ten faces, ionisation energies were on average 0.4 eV off in HSE06 and 0.8 in r²SCAN, and up to 1.1 and 1.7 too low (MgO), and seven faces' affinities 0.3 and 0.4 eV off on average, and up to 0.9 and 1.2; the surface energy is untested."}, "notes": ["The band edges are the crystal's own, and leave out the face's states in the gap.", "The cut breaks 12.3 V–O (2.03 to 2.26 Å) and 6.2 Mg–O (2.16 Å) bonds per nm², for the two new faces together.", "The slab is bare and stoichiometric. A learned potential (PET-OMat) chose its cut and starting positions, from which r²SCAN relaxed it, with its middle held. A reconstruction may have been missed.", "The remaining notes are on the crystal's structure and ground state.", "A real form can lie above another if it is made at high pressure or temperature. DFT can also misrank two forms, as r²SCAN puts rutile above anatase, and hcp Co above bcc.", "In our tests on thirteen oxides of pentavalent V, the gap in r²SCAN was from 13% narrower than the measured one to 30% wider, and more often wider."], "caution": "Some of these results are doubtful; see the notes after them.", "structure": {"cell": {"a": 13.548, "b": 5.57, "c": 4.8}, "sites": [["Mg", "4c", 0, 0.1825, 0.25], ["V", "8d", 0.1624, 0.3154, 0.7452], ["O", "8d", 0.0837, 0.1219, 0.6022], ["O", "8d", 0.0986, 0.401, 0.0476], ["O", "8d", 0.2464, 0.3617, 0.4021]], "relaxed_in": "r²SCAN", "starting_structure": "a calculated one from the Materials Project", "slab": {"atoms": 108, "thickness_A": 16.7, "surface_cell": {"a": 4.8, "b": 13.55, "gamma": 90.0}}}, "values": {"surface_energy_J_per_m2": 0.66, "ionisation_energy_eV": 8.53, "electron_affinity_eV": 6.05, "ionisation_energy_hse06_eV": 9.2, "electron_affinity_hse06_eV": 5.64, "gap_at_face_eV": 2.32, "filled_surface_states_above_valence_top_eV": 0.17, "tensile_surface_stress_averaged_over_directions_N_per_m": -0.9, "outer_atoms_move_out_from_slab_middle_A": {"O": 0.69}}, "ground_state": {"method": "r²SCAN", "program": "dft", "energy_above_hull_meV_per_atom": 21, "magnetic_order": "none"}, "notes_on_the_results": {"notes": ["Relaxing moves O atoms by up to 1.3 Å, so the values are of a face that has rearranged, and may no longer end as it was cut.", "The remaining notes are on the crystal's structure and ground state.", "The crystal lies 21 meV per atom above another structure of this formula, one built by analogy with a form of NiV₂O₆, in space group C2/c.", "Another structure of this formula, a measured one (COD 1522587) in space group C2/m, lies 8 meV per atom below the crystal."]}, "run_times": {"this_property": ["The learned potential PET-OMat, first guess at the structure, which DFT may not use (36 atoms): 11 s on 4 vCPUs (AMD EPYC).", "The learned potential PET-OMat, screening and relaxations of candidate slabs, 4 runs: from 2.7 min (at most 128 atoms, 1 face) to 11 min (at most 128 atoms, 10 faces) on 16 vCPUs (Intel Xeon), summing to 25 min.", "r²SCAN relaxation in a fixed cell, 8 runs (cell with vacuum): from 25 s (36 atoms, 12 k-points, 6 steps) to 98 s (108 atoms, 8 k-points, 7 steps) on 16 vCPUs (AMD EPYC), summing to 8.6 min.", "r²SCAN single point, 8 runs (cell with vacuum): from 12 s (72 atoms, 3 k-points) to 54 s (72 atoms, 10 k-points) on 16 vCPUs (AMD EPYC), summing to 5.2 min.", "r²SCAN single point, 7 runs: from 27 s (36 atoms, 9 k-points, cell with vacuum) to 59 s (36 atoms, 20 k-points, cell with vacuum) on 4 vCPUs (AMD EPYC), summing to 4.8 min.", "r²SCAN single point with band energies, 4 runs (cell with vacuum): from 76 s (72 atoms, 20 k-points, bands at 28 k-points) to 3.6 min (108 atoms, 10 k-points, bands at 22 k-points) on 16 vCPUs (AMD EPYC), summing to 8.3 min.", "r²SCAN single point with band energies, 2 runs (36 atoms, bands at 1 k-point): 19 s (24 k-points) and 24 s (30 k-points) on 4 vCPUs (AMD EPYC).", "HSE06 single point with band energies (36 atoms, 24 k-points, bands at 2 k-points): 56 s on 16 vCPUs (AMD EPYC).", "HSE06 single point, 4 runs (cell with vacuum): from 4.5 min (36 atoms, 9 k-points) to 10 min (72 atoms, 3 k-points) on 16 vCPUs (AMD EPYC), summing to 33 min.", "Together these used 22 vCPU-hours.", "These runs were for 4 cuts of its faces together."]}}